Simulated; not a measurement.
{"formula": "B2TeO5", "space_group": "C2/c", "property": "band gap", "method": {"name": "HSE06, without phonons or spin–orbit coupling, but for the values that name the coupling", "program": "dft", "known_error": "In our tests on crystals other than halides to which it gave 4 to 6 eV, HSE06 missed 14 measured band gaps by 0.4 eV on average, nearly always too narrow, and 28 edges of absorption by as much, either way."}, "notes": ["HSE06's band edges were sought on its k-mesh, at points where the ground state's bands lie at or near their edges, and where its own levels pointed to a narrower gap. So a place that symmetry doesn't fix is usually taken from those bands, and is only rough.", "The change that spin–orbit coupling makes to the gap is from HSE06 made self-consistent with it.", "Coordinates of k are in the reciprocal axes of the conventional cell."], "values": {"band_gap_eV": 4.99, "gap_type": "indirect", "valence_top_at": "Γ", "conduction_bottom_at": "near k = (0.85, 0.01, −0.65)", "least_direct_gap_eV": 5.06, "least_direct_gap_at": "near k = (0.76, 0.01, −0.64)", "band_gap_with_spin_orbit_eV": 4.96, "least_direct_gap_with_spin_orbit_eV": 5.03}, "structure": {"cell": {"a": 9.459, "b": 10.021, "c": 9.018, "beta": 102.92}, "sites": [["B", "8f", 0.1142, 0.2142, 0.1539], ["B", "8f", 0.17, 0.4152, 0.0294], ["Te", "8f", 0.1856, 0.0879, 0.6384], ["O", "8f", 0.0771, 0.0857, 0.115], ["O", "8f", 0.0911, 0.3027, 0.0299], ["O", "8f", 0.1502, 0.4887, 0.8969], ["O", "8f", 0.1735, 0.2564, 0.2972], ["O", "8f", 0.2235, 0.0407, 0.8509]], "relaxed_in": "r²SCAN+rVV10", "starting_structure": "a calculated one from the Alexandria database"}, "ground_state": {"method": "r²SCAN+rVV10", "program": "dft", "energy_above_hull_meV_per_atom": 90, "band_gap_eV": 3.97, "band_gap_with_spin_orbit_eV": 3.95, "magnetic_order": "none"}, "run_times": {"this_property": ["HSE06 single point with band energies, 2 runs (32 atoms): 23 s (16 k-points, bands at 6 k-points) and 23 s (12 k-points, bands at 3 k-points) on 16 vCPUs.", "HSE06+SOC single point with band energies (32 atoms, 12 k-points, bands at 3 k-points): 1.8 min on 32 vCPUs (AMD EPYC).", "Together these used 68 vCPU-minutes."]}}